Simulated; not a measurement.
{"formula": "SrAg6Si2", "space_group": "P4/mmm", "property": "orbital make-up of the electronic states", "method": {"name": "r²SCAN, with Löwdin's projections of the states", "program": "our DFT code", "known_error": "In our tests on 61 crystals, our DFT code and VASP agreed within 0.05 eV on a centre and 1 point on a share nine times in ten, but another choice of orbitals often changes a share by 10 to 60% of itself, and typically moves a centre by 0.1 eV, or by 0.3 for an early metal's d and 0.7 for a metal's p."}, "notes": ["Our DFT code projects the states on free atoms' orbitals, made orthogonal by Löwdin's method, and our own script averages over energy, so counts and shares are approximate.", "A shell's centre is the mean energy of the middle 80% of its filled states, over all its element's atoms, and its marks are the means around their 10% and 90% points. Its count includes its share of the bonds, so a formally empty shell has one too.", "Energies are from the Fermi level, and states are counted down to −12 eV, or −17 for Si 3p. A shell may have gaps between its marks, so its centre is a mean and needn't be a level. Weight in a distant band can pull a mark far out, and the centre too.", "Densities of states are of both spins, and are converged to about 5%, except beside narrow peaks and in dips. Those at the Fermi level are averaged over about 0.1 eV, so beside a steep edge they take in its tail.", "The empty d shell of Sr is projected on for the shares, and not for the counts.", "The d shell of Sr is wide enough to take in part of the neighbours' states, so its weight at the Fermi level can be too high."], "caution": "Some of these results are doubtful; see the notes after them.", "structure": {"cell": {"a": 4.434, "c": 8.688}, "sites": [["Sr", "1a", 0, 0, 0], ["Ag", "1b", 0, 0, 0.5], ["Ag", "1d", 0.5, 0.5, 0.5], ["Ag", "4i", 0, 0.5, 0.29], ["Si", "2h", 0.5, 0.5, 0.1367]], "relaxed_in": "r²SCAN", "starting_structure": "a calculated one from the Alexandria database"}, "values": {"filled_shells": {"Ag 4d": {"electrons_per_atom": 9.8, "centre_eV": -5.02, "lower_mark_eV": -6.2, "upper_mark_eV": -3.7}, "Si 3p": {"electrons_per_atom": 3.5, "centre_eV": -3.04, "lower_mark_eV": -6.6, "upper_mark_eV": -0.7}}, "states_at_the_fermi_level_per_eV_per_atom": 0.27, "mean_states_per_eV_per_atom_in_ranges_from_the_fermi_level": {"−1.5 to 0 eV": 0.34, "−0.3 to 0 eV": 0.27, "0 to 0.3 eV": 0.29, "0 to 1.5 eV": 0.27}, "shares_at_the_fermi_level_percent": {"Si 3p": 27, "Sr 4d": 13, "Ag 4d": 11, "the rest": 48}, "states_at_the_fermi_level_per_eV_per_atom_of_its_element": {"Sr 4d": 0.31, "Ag 4d": 0.046, "Si 3p": 0.33}}, "ground_state": {"method": "r²SCAN", "program": "our DFT code", "energy_above_hull_meV_per_atom": 26, "magnetic_order": "none"}, "notes_on_the_results": {"notes": ["Within 1.5 eV of the Fermi level the density of states, per eV and atom and averaged over about 0.1 eV, is highest (0.47) at −1.25 eV. Within 1.5 eV of the Fermi level it is lowest (0.22) at the upper end of that range.", "The rest of the states lies in shells that aren't named, such as most elements' outer s, or in no orbital, as between the atoms. At the Fermi level it is so large that the named shells are a poor description. Most metals' empty p shells aren't projected on, so their neighbours' counts and shares take in part of that weight."]}, "run_times": {"this_property": ["Our DFT code, r²SCAN single point with density of states, 2 runs (9 atoms, 256 k-points, 1,800-point k-mesh for the density of states): 14 to 20 s each on 16 vCPUs (AMD EPYC).", "Of these, the runs added for the analysis of the shells (methods run: r²SCAN) used 5.3 vCPU-minutes.", "Of these, the runs added for the analysis of the Fermi level (methods run: r²SCAN) used 3.7 vCPU-minutes.", "A calculation may also rest on runs that weren't added for it."]}}